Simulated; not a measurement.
{"property": "formation energy and charge levels of a defect in a 2D semiconductor or insulator", "host": "monolayer h-BN (honeycomb)", "formula": "BN", "defect": "P on a site of B beside a vacancy on a site of N", "symbol": "P_B–v_N", "series": ["Atoms on a site of B, beside a vacancy on a site of N, in monolayer h-BN, with what is put in changing", "Monolayers with P on the site of a cation beside a vacancy on the site of an anion, with the host changing"], "method": "Plane-wave PAW DFT in our DFT code, on a free-standing monolayer that repeats only in its plane, with no symmetry and no vibrations. r²SCAN+rVV10 made 65 rough relaxations in a cell of 50 sites at one k-point, from different sites, remade bonds, random moves and net spins, and from the lowest neutral shapes among 120 relaxations in a learned potential. The search had no starts from the learned potential PET-MAD. In 3,051 other cases its starts gave a neutral form over 0.1 eV (4% of a typical gap) below the other first starts' in 1.0%, and such a form of another defect in 2.4%. That test covered only neutral states. r²SCAN+rVV10 relaxed the lowest few at each charge in the main cell of 162 sites at Γ, and HSE06, which has no dispersion here, relaxed the lowest few of those, and each charge's shape at the next. r²SCAN+rVV10 also tried HSE06's lowest. rev-vdW-DF2 relaxed only r²SCAN+rVV10's lowest, or failing that HSE06's. Each of these three functionals has its own lattice, which is held. Forces were brought under 0.025 eV/Å. The charges from −2 to +2 were tried. The screened hybrid is a single point on HSE06's structure. It is r²SCAN with a share of exact exchange that follows the sheet's calculated screening, from 18% at short range to 100% at long range. Spin–orbit coupling is only in the values that name it, which are single points with any moment along the normal. Each listed charge's lowest state in the main cell was tested by our DFT code's search for lower electronic states. A charged cell is corrected to a lone defect by our own form of the dielectric-slab correction (after Komsa and others, Phys. Rev. X 4, 031044), with r²SCAN+rVV10's static polarisabilities and the far atoms' potentials.", "lab_check_and_known_error": "This kind missed its lab check for levels, sites and ionisation energies, and passed it for the type of doping. The levels were measured by tunnelling in Mo and W dichalcogenides on substrates, while these sheets are free, and are themselves uncertain by 0.1 to 0.35 eV. With spin–orbit shifts added, HSE06's one-electron levels missed 21 measured depths by 0.30 eV on average (14% of the gap, against a mark of 10%), mostly by being shallower, and ordered 87% of clearly different pairs rightly. Its charge transition levels missed 12 by 0.29 eV (15%), the screened hybrid's by 0.27 (14%), and both ordered only 55% rightly. HSE06 had the measured type of doping in 24 of 26 cases, and the site, shape or spin in 10 of 14, some of them measured on thicker crystals, and two hosts' ionisation energies missed by 3% on average. Before doubtful measurements were set aside those were 25 of 29, 10 of 15 and, for three hosts, 6%. No formation energy was checked against a measurement. In r²SCAN+rVV10, and mostly in Mo and W dichalcogenides, a cell about twice as large moved formation energies and levels by 0.02 eV on average (under 1% of the mean energy or gap), though a shallow carrier's can move by 0.2. In that functional VASP repeated 49 formation energies to 0.02 eV on average (0.7% of their mean size), and 99 levels to under 0.01 eV (0.3% of the gap). In 59 cases from across this kind, a search with three times the starts found an HSE06 state that was over 0.1 eV lower (4% of a typical gap) at 10 of 195 charges, by up to 0.85 eV, though at none in a Mo or W dichalcogenide.", "definitions": "A defect counts as named while its guests stay near their sites and no other atom leaves its own by most of a bond. Other defects of the same atoms, such as swaps, weren't searched in full. Charge transition levels are thermodynamic, between the lowest shapes and spins found at each charge, and include the weakly screened energy of charging a sheet in vacuum. Of the band gaps, only the screened hybrid's and G₀W₀'s have that energy too, so a level just beyond another method's edge (a negative depth) can be inside a free sheet's gap. The screened hybrid's depths can be a few tenths of an eV too large, as its gap is mostly wider than G₀W₀'s and lacks spin–orbit coupling. A substrate or a dielectric would narrow the gap, and make donors and acceptors shallower. A carrier spreads over the cell if its mean weight on the outer half of the atoms is over 60% of that on all. A charge that is only such a carrier isn't counted, and a method that doesn't hold a charge has no value for its levels. A defect that is positive at mid-gap acts as a donor, and one that is negative as an acceptor, while a neutral one may still be a deep trap. There two charges are given where a level lies within 0.1 eV, and a neutral defect's spread carrier counts as given up. The screening length is 2π times the in-plane polarisability. One-electron levels are Kohn–Sham eigenvalues above that method's valence band, aligned by the far atoms with no charge correction. They're among the ten bands on either side of the last filled one, less those that spread over the cell. Without spin or spin–orbit coupling each holds two electrons. HSE06's solid reservoirs have r²SCAN+rVV10's cells, which are scaled to its own minimum unless they hold layers, chains or molecules. In a limit that is rich in one of the host's elements, the monolayer sets the other's, and no further compound is considered. A method in which the monolayer is unstable against its elements has no such limits. Heights count from the bent sheet, and nearest atoms are in Å from the defect's middle, with z along the normal. Moments are Hirshfeld's. A small v is a vacancy.", "notes": ["The bottom of this sheet's conduction band is a weakly bound state near the vacuum level, so depths from it are less sure.", "In r²SCAN+rVV10 the level to the charge +2 lies well inside the valence band, and isn't listed.", "At the charge -2, r²SCAN+rVV10 didn't hold a further electron at the defect."], "host_values": {"lattice_constants_Å": {"HSE06": [2.495], "r²SCAN+rVV10": [2.499], "rev-vdW-DF2": [2.509]}, "bonds_in_HSE06_Å": {"B–N": [1.44]}, "band_gap_eV": {"HSE06": 5.67, "screened hybrid": 7.72, "r²SCAN+rVV10": 5.21, "rev-vdW-DF2": 4.36, "r²SCAN+rVV10 with spin–orbit coupling": 5.21, "G₀W₀ from r²SCAN, on HSE06's structure": 7.34}, "valence_band_from_the_vacuum_eV": {"HSE06": -6.57, "screened hybrid": -7.85, "r²SCAN+rVV10": -6.04, "rev-vdW-DF2": -5.97, "r²SCAN+rVV10 with spin–orbit coupling": -6.04}, "static_screening_length_in_r²SCAN+rVV10_Å": 8.6, "formation_energy_eV_per_formula_unit": {"HSE06": -2.67, "r²SCAN+rVV10": -2.69, "rev-vdW-DF2": -2.55}}, "formation_energy_when_neutral_eV": {"caution": "Some of these results are doubtful; see the notes after them.", "from black P, α-B and N₂ gas": {"HSE06": 8.09, "r²SCAN+rVV10": 8.11, "rev-vdW-DF2": 7.9}, "on the two limits": "They are lower bounds, since a guest's own compounds with the host's elements may form first, which can raise them by several eV.", "B-rich, with P from black P": {"HSE06": 5.42, "r²SCAN+rVV10": 5.42, "rev-vdW-DF2": 5.35}, "N-rich, with P from black P": {"HSE06": 5.42, "r²SCAN+rVV10": 5.42, "rev-vdW-DF2": 5.35}, "notes_on_the_results": {"caution": ["The defect bends or strains the whole cell, so its energies depend on the cell's size, and a substrate would change them."]}}, "energy_to_part_it_into_its_two_neutral_defects_eV": {"HSE06": 2.9, "r²SCAN+rVV10": 2.85, "rev-vdW-DF2": 2.73}, "charge_with_the_Fermi_level_at_mid_gap": {"HSE06": "0", "screened hybrid": "0", "r²SCAN+rVV10": "0", "rev-vdW-DF2": "0"}, "charges_stable_within_the_gap": {"HSE06": [1, 0, -1], "screened hybrid": [1, 0, -1]}, "charge_transition_levels": [{"transition": "(+1/0)", "from_the_vacuum_eV": {"HSE06": -5.15, "screened hybrid": -5.29, "r²SCAN+rVV10": -5.14, "rev-vdW-DF2": -5.16, "r²SCAN+rVV10 with spin–orbit coupling": -5.14}, "above_the_valence_band_eV": {"HSE06": 1.42, "screened hybrid": 2.56, "r²SCAN+rVV10": 0.9, "rev-vdW-DF2": 0.81, "r²SCAN+rVV10 with spin–orbit coupling": 0.9}, "below_the_conduction_band_eV": {"HSE06": 4.25, "screened hybrid": 5.16, "r²SCAN+rVV10": 4.31, "rev-vdW-DF2": 3.55, "r²SCAN+rVV10 with spin–orbit coupling": 4.31}}, {"transition": "(0/-1)", "from_the_vacuum_eV": {"HSE06": -2.96, "screened hybrid": -2.99, "r²SCAN+rVV10": -2.97, "rev-vdW-DF2": -3.27, "r²SCAN+rVV10 with spin–orbit coupling": -2.97}, "above_the_valence_band_eV": {"HSE06": 3.61, "screened hybrid": 4.86, "r²SCAN+rVV10": 3.08, "rev-vdW-DF2": 2.71, "r²SCAN+rVV10 with spin–orbit coupling": 3.07}, "below_the_conduction_band_eV": {"HSE06": 2.06, "screened hybrid": 2.86, "r²SCAN+rVV10": 2.13, "rev-vdW-DF2": 1.66, "r²SCAN+rVV10 with spin–orbit coupling": 2.13}}], "agreement_of_the_methods": "HSE06, r²SCAN+rVV10 and rev-vdW-DF2 agree on the sign of the formation energy from the elements, and span 0.21 eV, or 3% of the largest. HSE06, screened hybrid, r²SCAN+rVV10 and rev-vdW-DF2 agree on its charge at mid-gap. From the vacuum, the 4 functionals' (+1/0) levels span 0.15 eV, or 3% of HSE06's gap. From the vacuum, the 4 functionals' (0/-1) levels span 0.31 eV, or 5% of HSE06's gap.", "states": [{"charge": 1, "method": "HSE06", "net_spin_μB": 0, "structure": "One P lies 0.83 Å along the normal and 0.16 Å sideways from a site of B, with 2 N at 1.68 Å. A site of N is empty, and around it B–B is 2.42 Å, against 2.50 Å in the perfect sheet. The two sites are 1.44 Å apart. The sheet bends by 0.3 Å across the cell.", "Bader_charges_e": ["P +1.67"], "one_electron_levels_in_the_gap_eV": {"HSE06": ["3.44: empty, 40% on B, 38% on P, 22% on N", "4.07: empty, 55% on B, 23% on P, 22% on N", "4.55: empty, 68% on B, 20% on N, 11% on P", "5.61: empty, 76% on B, 22% on N"], "r²SCAN+rVV10 with spin–orbit coupling": ["2.68 (×2): empty", "3.22 (×2): empty", "3.83 (×2): empty", "4.82 (×2): empty", "4.93 (×2): empty", "5.04 (×2): empty", "5.14 (×2): empty", "5.18 (×2): empty"]}, "charge_correction_eV": 0.87, "nearest_atoms": ["P 0.00 -0.37 1.08", "B 1.21 1.65 0.07", "B -1.21 1.65 0.07", "N 1.28 -1.25 0.44", "N -1.28 -1.25 0.44", "N 2.42 0.90 0.08", "N -2.42 0.90 0.08", "N -1.22 3.06 0.07", "N 1.22 3.06 0.06", "B 2.51 -0.54 0.20", "B -2.51 -0.54 0.20", "B 1.25 -2.71 0.31", "B -1.25 -2.71 0.30", "N 0.00 -3.41 0.33", "B 0.00 3.82 0.06"], "next_states_found": [{"higher_by_eV": {"HSE06": 0.04}, "net_spin_μB": 0, "structure": "One P lies 0.52 Å sideways from a site of B, with 2 N at 1.71 Å and 2 B at 2.10 Å. A site of N is empty, and around it B–B is 2.85 Å, against 2.50 Å in the perfect sheet. The two sites are 1.44 Å apart. The sheet bends by 0.6 Å across the cell."}]}, {"charge": 0, "method": "HSE06", "net_spin_μB": 1, "structure": "One P lies 0.67 Å sideways from a site of B, with 2 N at 1.80 Å and 2 B at 1.96 Å. A site of N is empty, and around it B–B is 2.78 Å, against 2.50 Å in the perfect sheet. The two sites are 1.44 Å apart. The sheet bends by 0.5 Å across the cell.", "largest_moments_μB": ["P 0.47", "B 0.10", "B 0.10", "N 0.06", "N 0.06"], "Bader_charges_e": ["P +0.97"], "one_electron_levels_in_the_gap_eV": {"HSE06": ["0.59: up, filled, 42% on B, 37% on N, 20% on P", "1.52: up, filled, 38% on P, 32% on B, 30% on N", "5.63: up, empty, 48% on B, 42% on N, 10% on P", "0.77: down, filled, 43% on B, 35% on N, 23% on P", "3.44: down, empty, 40% on B, 37% on P, 22% on N"], "r²SCAN+rVV10 with spin–orbit coupling": ["0.59: filled", "0.77: filled", "1.32: filled", "2.64: empty", "4.87: empty", "5.17: empty"]}, "nearest_atoms": ["P 0.00 -0.04 0.00", "N -1.28 -1.30 0.10", "N 1.28 -1.30 -0.09", "B -1.35 1.35 -0.32", "B 1.35 1.35 0.32", "B -1.24 -2.76 0.08", "B 1.24 -2.76 -0.08", "N 1.24 2.80 0.23", "N -1.24 2.80 -0.24", "B -2.57 -0.69 -0.08", "B 2.57 -0.69 0.09", "N -2.61 0.72 -0.31", "N 2.61 0.72 0.33", "B 0.00 3.52 0.00", "N 0.00 -3.49 0.00"], "next_states_found": [{"higher_by_eV": {"HSE06": 0.57}, "net_spin_μB": 1, "structure": "One P lies 1.17 Å along the normal and 0.08 Å sideways from a site of B, with 2 N at 1.71 Å. A site of N is empty, and around it B–B is 2.05 Å, against 2.50 Å in the perfect sheet. The two sites are 1.44 Å apart. The sheet bends by 0.4 Å across the cell."}]}, {"charge": -1, "method": "HSE06", "net_spin_μB": 0, "structure": "One P lies 0.33 Å along the normal and 0.67 Å sideways from a site of N, with 2 B at 1.88 Å and 2 N at 1.92 Å. A site of B is empty, and around it N–N is 2.60 Å, against 2.50 Å in the perfect sheet. The two sites are 1.44 Å apart. The sheet bends by 0.3 Å across the cell.", "Bader_charges_e": ["P +0.61"], "one_electron_levels_in_the_gap_eV": {"HSE06": ["0.22: filled, 82% on N, 12% on B, 7% on P", "0.55: filled, 84% on N, 16% on B", "2.08: filled, 47% on B, 34% on N, 19% on P", "2.63: filled, 47% on P, 30% on B, 23% on N"], "r²SCAN+rVV10 with spin–orbit coupling": ["0.25 (×2): filled", "0.57 (×2): filled", "2.04 (×2): filled", "2.38 (×2): filled"]}, "charge_correction_eV": 0.91, "nearest_atoms": ["P 0.01 0.03 -0.45", "N 1.30 -1.35 -0.12", "N -1.30 -1.35 -0.19", "B 1.35 1.30 -0.13", "B -1.35 1.30 -0.21", "B -1.24 -2.78 -0.18", "B 1.24 -2.78 -0.12", "N 1.26 2.78 -0.15", "N -1.26 2.78 -0.21", "B 2.56 -0.74 0.04", "B -2.57 -0.74 -0.09", "N 2.62 0.70 0.10", "N -2.63 0.70 -0.06", "B 0.00 3.48 -0.19", "N 0.00 -3.54 -0.18"]}], "lowest_neutral_shapes_of_the_search": [{"method": "r²SCAN+rVV10, roughly, in the small cell", "above_the_lowest_eV": 0.0, "net_spin_μB": 1, "structure": "One P lies 0.67 Å sideways from a site of B, with 2 N at 1.82 Å and 2 B at 1.96 Å. A site of N is empty, and around it B–B is 2.76 Å, against 2.50 Å in the perfect sheet. The two sites are 1.44 Å apart. The sheet bends by 0.3 Å across the cell."}, {"method": "r²SCAN+rVV10, roughly, in the small cell", "above_the_lowest_eV": 0.63, "net_spin_μB": 1, "structure": "One P lies 1.15 Å along the normal and 0.06 Å sideways from a site of B, with 2 N at 1.71 Å. A site of N is empty, and around it B–B is 2.10 Å, against 2.50 Å in the perfect sheet. The two sites are 1.44 Å apart. The sheet bends by 0.3 Å across the cell."}], "run_times": ["r²SCAN+rVV10 single point in our DFT code (50 atoms): 9 s on 4 vCPUs (AMD EPYC).", "r²SCAN+rVV10 rough relaxations of the search, up to eight in turn, in our DFT code, 14 runs (49 atoms): 65 to 5,031 s each on 4 vCPUs (AMD EPYC 9755).", "relaxations with a learned potential, and not DFT (49 atoms): 3 s on one shared H100.", "r²SCAN+rVV10 single point in our DFT code, 5 runs (161 to 162 atoms): 28 to 146 s each on 16 vCPUs (AMD EPYC, AMD EPYC 9755).", "r²SCAN+rVV10 relaxation in our DFT code, 9 runs (161 atoms): 193 to 3,225 s each on 16 vCPUs (AMD EPYC 9755, Intel Xeon 6975P-C).", "HSE06 single point in our DFT code (162 atoms): 16 s on one H200.", "HSE06 relaxation in our DFT code, 5 runs (161 atoms): 16 to 46 s each on one H100.", "HSE06 search for a lower electronic state in our DFT code, 4 runs (161 atoms): 27 to 35 s each on one H100.", "r²SCAN+rVV10 search for a lower electronic state in our DFT code, 4 runs (161 atoms): 193 to 285 s each on 16 vCPUs (AMD EPYC 9755, Intel Xeon 6975P-C).", "screened hybrid single point in our DFT code (162 atoms): 33 s on one H200.", "screened hybrid single point with a search for a lower electronic state in our DFT code, 3 runs (161 atoms): 37 to 102 s each on one H100.", "rev-vdW-DF2 single point in our DFT code (162 atoms): 27 s on 16 vCPUs (AMD EPYC).", "rev-vdW-DF2 relaxation with a search for a lower electronic state in our DFT code, 3 runs (161 atoms): 192 to 297 s each on 16 vCPUs (AMD EPYC 9755, Intel Xeon 6975P-C).", "r²SCAN+rVV10 spin–orbit single point in our DFT code (162 atoms): 14 s on one H200.", "r²SCAN+rVV10 spin–orbit single point with a search for a lower electronic state in our DFT code, 3 runs (161 atoms): 11 to 25 s each on one H100."]}